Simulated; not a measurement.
{"formula": "HgAl2S4", "space_group": "I-4", "property": "surface energy and band edges", "of": {"face": "(1 1 0)", "terminations": ["HgAlS2, with S at 1.79 Å beneath it as cut", "S, with Al at 0.18 Å beneath it as cut"]}, "method": {"name": "r²SCAN on a slab", "program": "dft"}, "notes": ["The cut breaks 5.0 Al–S (2.26 Å) and 2.5 Hg–S (2.56 Å) bonds per nm², for the two new faces together.", "The slab's two sides differ, so its energy and stress are their means, and any pair of numbers is in the order of the terminations.", "The slab is bare and stoichiometric. A learned potential (PET-OMat) chose its cut.", "The values leave out spin–orbit coupling.", "The remaining notes are on the crystal's structure and ground state.", "The gap in r²SCAN is typically 20 to 30% too narrow, by our tests."], "caution": "Some of these results are doubtful; see the notes after them.", "values": {"mean_surface_energy_J_per_m2": null, "ionisation_energy_eV": null, "electron_affinity_eV": null}, "structure": {"cell": {"a": 5.581, "c": 10.233}, "sites": [["Hg", "2a", 0, 0, 0], ["Al", "2b", 0, 0, 0.5], ["Al", "2c", 0, 0.5, 0.25], ["S", "8g", 0.2331, 0.2199, 0.6352]], "relaxed_in": "r²SCAN", "starting_structure": "a measured one from the Crystallography Open Database", "slab": {"atoms": 42, "thickness_A": 23.7, "surface_cell": {"a": 6.46, "b": 6.46, "gamma": 104.7}}}, "ground_state": {"method": "r²SCAN", "program": "dft", "energy_above_hull_meV_per_atom": 0, "magnetic_order": "none"}, "notes_on_the_results": {"notes": ["As cut, the slab has an electric field inside, from a polar cut or from charge that passes between its sides, and it wasn't relaxed. Another termination of this face needn't have one. Such a field tilts a slab's levels, and makes its energy depend on its thickness. So its figures are unreliable, and none is given as a value."], "on_the_method": {"known_error": "None applies, since it gives no value."}}, "run_times": {"this_property": ["The learned potential PET-OMat, first guess at the structure, which DFT may not use (7 atoms): 9 s on 4 vCPUs (Intel Xeon).", "The learned potential PET-OMat, screening and relaxations of candidate slabs, 4 runs (at most 128 atoms): from 49 s (1 face) to 4.2 min (13 faces) on 16 vCPUs, summing to 7.7 min.", "r²SCAN single point, 14 runs: from 13 s (42 atoms, 9 k-points, cell with vacuum) to 98 s (35 atoms, 90 k-points, cell with vacuum) on 16 vCPUs, summing to 9.0 min.", "r²SCAN single point, 7 runs: from 10 s (7 atoms, 80 k-points) to 47 s (28 atoms, 8 k-points, cell with vacuum) on 4 vCPUs (Intel Xeon), summing to 2.7 min.", "r²SCAN relaxation in a fixed cell, 4 runs (cell with vacuum): from 16 s (28 atoms, 6 k-points, 6 steps) to 35 s (56 atoms, 9 k-points, 5 steps) on 16 vCPUs, summing to 1.7 min.", "r²SCAN single point with band energies, 2 runs (cell with vacuum): 36 s (56 atoms, 9 k-points, bands at 20 k-points) and 53 s (42 atoms, 8 k-points, bands at 18 k-points) on 16 vCPUs.", "r²SCAN single point with band energies (7 atoms, 4×4×4 k-mesh, bands at 1 k-point): 6 s on 4 vCPUs (Intel Xeon).", "HSE06 single point with band energies (7 atoms, 4×4×4 k-mesh, bands at 1 k-point): 10 s on 16 vCPUs (AMD EPYC).", "HSE06 single point, 2 runs (cell with vacuum): 43 s (28 atoms, 6 k-points) and 1.8 min (42 atoms, 4 k-points) on 16 vCPUs.", "Together these used 6.2 vCPU-hours.", "These runs were for 5 cuts of its faces together."]}}